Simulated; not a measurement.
{"formula": "C5H9NO2", "space_group": "P2_12_12_1", "property": "effective masses", "method": {"name": "r²SCAN+rVV10 without spin–orbit coupling or phonons, as the bare bands' conductivity masses, averaged over each edge's carriers at 300 K", "program": "The DFT code and BoltzTraP2 26.3.1"}, "notes": ["A carrier's mass is the harmonic mean over directions.", "The distance to the next band is the least at one k-point, among the states within 0.1 eV of the edge.", "A density-of-states mass gives the effective density of states at 300 K, and can lie under the conductivity mass where a band isn't parabolic.", "Coordinates of k are in the reciprocal axes of the conventional cell.", "The remaining notes are on the crystal's structure and ground state.", "In a crystal of molecules, the gap in r²SCAN+rVV10 was typically 35 to 45% narrower than by G₀W₀ in our tests."], "caution": "The crystal's structure or ground state is in some doubt; see the notes after the results.", "structure": {"cell": {"a": 5.149, "b": 8.139, "c": 13.188}, "sites": [["C", "4a", 0.1031, 0.1103, 0.3896], ["C", "4a", 0.0953, 0.788, 0.7684], ["C", "4a", 0.1216, 0.6651, 0.8544], ["C", "4a", 0.1474, 0.1194, 0.2751], ["C", "4a", 0.2143, 0.9523, 0.4336], ["H", "4a", -0.0038, 0.1384, 0.0233], ["H", "4a", -0.0052, 0.1907, 0.2383], ["H", "4a", 0.0677, 0.3708, 0.717], ["H", "4a", 0.0629, 0.1295, 0.6112], ["H", "4a", 0.0036, 0.9223, 0.0096], ["H", "4a", 0.1029, 0.6125, 0.0902], ["H", "4a", 0.0658, 0.73, 0.6948], ["H", "4a", 0.1525, -0.0025, 0.2408], ["H", "4a", 0.225, 0.5539, 0.8306], ["O", "4a", 0.1079, 0.8212, 0.4104], ["O", "4a", 0.2251, 0.2533, 0.4314], ["N", "4a", 0.0775, 0.0348, 0.9928]], "relaxed_in": "r²SCAN+rVV10", "starting_structure": "a measured one from the Crystallography Open Database"}, "values": {"electron_mass_mₑ": 5.0, "electron_masses_by_direction_mₑ": {"along a": 3.1, "along b": 3.9, "along c": 44}, "electron_density_of_states_mass_mₑ": 6.8, "effective_density_of_conduction_states_at_300_K_per_cm3": 4.5e+20, "conduction_bottom_at": "zone-boundary point k = (0.5, 0, 0.5)", "distance_to_the_next_conduction_band_eV": 0.0, "hole_mass_mₑ": 6.2, "hole_masses_by_direction_mₑ": {"along b": 5.0, "along a": 6.8, "along c": 7.3}, "hole_density_of_states_mass_mₑ": 5.0, "effective_density_of_valence_states_at_300_K_per_cm3": 2.8e+20, "valence_top_at": "Γ", "distance_to_the_next_valence_band_eV": 0.0}, "ground_state": {"method": "r²SCAN+rVV10", "program": "dft", "energy_above_hull_meV_per_atom": 142, "magnetic_order": "none"}, "notes_on_the_results": {"notes": ["Two bands meet at the conduction bottom, to within 5 meV.", "The remaining notes are on the crystal's structure and ground state.", "Its volume ends 8% smaller and its cell's a ends 6% shorter than in the measured structure from which it began. The calculation leaves out thermal and zero-point expansion."], "on_the_method": {"known_error": "We have no test on crystals of molecules or on bands as narrow as its electrons' and holes', whose masses depend strongly on the functional, and whose real carriers often hop as small polarons."}}, "run_times": {"this_property": ["r²SCAN+rVV10 single point with band energies, 6 runs (68 atoms, 24 k-points): from 5 s (bands at 1 k-point) to 2.1 min (bands at 320 k-points) on 16 vCPUs, summing to 5.5 min.", "BoltzTraP2, band interpolation and Boltzmann transport (68 atoms, 8 bands, 177 irreducible k-points): 3 s on 4 vCPUs (Intel Xeon).", "Together these used 89 vCPU-minutes."]}}